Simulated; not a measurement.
{"formula": "Np3As4", "space_group": "I-43d", "property": "a calculation that gave no result", "of": {"calculation": "small strains"}, "method": {"name": "small strains, for the crystal as relaxed in r²SCAN", "program": "The DFT code for the ground state"}, "notes": ["The remaining notes are on the crystal's structure and ground state.", "A partly filled 5f shell has several states in r²SCAN, and a calculation can end in one that is up to 0.1 eV per atom above the lowest, with another gap and another ranking of the magnetic orders. In our tests, r²SCAN's volumes for metals with moments on uranium, plutonium or americium ran from 6% too small to 15% too large.", "The ground state's moments on neptunium are the spins alone, without the orbital moments that spin–orbit coupling brings. The real moments on neptunium, and their order, may be quite different, and in many such metals they vanish.", "DFT can miss strong correlation in the 5f bands of neptunium, so the real states at the Fermi level may be quite different.", "r²SCAN can give a metal moments that are too large, or that the real one lacks, and can choose the wrong order."], "caution": "The crystal's structure or ground state is in some doubt; see the notes after the results.", "structure": {"cell": {"a": 8.674}, "sites": [["Np", "12a", 0.375, 0, 0.25], ["As", "16c", 0.0778, 0.0778, 0.0778]], "relaxed_in": "r²SCAN", "starting_structure": "a calculated one from the Materials Project"}, "ground_state": {"method": "r²SCAN", "program": "dft", "energy_above_hull_meV_per_atom": 33, "magnetic_order": "antiferromagnetic"}, "notes_on_the_results": {"notes": ["A strained cell's calculation didn't finish.", "The remaining notes are on the crystal's structure and ground state.", "In its magnetic order, a distortion strains the crystal by up to 0.8% and shifts atoms by up to 0.02 Å, which is averaged out in the structure that is given."]}, "run_times": {"this_calculation": ["r²SCAN relaxation in a fixed cell for the elastic constants, with its SCF unconverged (14 atoms, 9×9×9 k-mesh, spin-polarised): 88 min on 16 vCPUs (Intel Xeon).", "r²SCAN relaxation in a fixed cell for the elastic constants, unfinished (14 atoms, 9×9×9 k-mesh, spin-polarised): 6.4 h on 16 vCPUs (Intel Xeon).", "Together these used 126 vCPU-hours."]}}